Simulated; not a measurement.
{"material": "amorphous SiO₂/largely crystalline HfO₂ with an oxide layer of 50% Lu and 50% Pa", "family": "dipole layers between amorphous silica and largely crystalline hafnia", "design": {"dopant": "Lu", "codopant": "Pa", "share": 50}, "added_cations_1e14_per_cm2": {"Lu": 3.63, "Pa": 3.63}, "method": "Learned potentials made this structure. NEP89 quenched the two films, and PET-MAD relaxed them, and then, with every mass set to 25 u, melted the middle of the stack at 5000 K, held it at 3200 K for 4.5 ps, cooled it to 1400 K in 9 ps and then to 100 K, and relaxed it. r²SCAN at 500 eV (PAW, Γ point, dipole correction) then relaxed it for up to 12 steps, towards 0.12 eV/Å. Atoms tagged 0 stayed where the potentials put them, and those tagged 2 moved as one body. The undoped stacks' and crystalline oxides' values were calculated beforehand in the DFT code, with the same PAW files. A threshold shift is the vacuum step of a blank, which is the same stack with a layer of HfO₂, less this stack's.", "check_against_measurements": "This method missed its check: for six elements, differences between mean shifts were 0.32 V off, where 0.25 was allowed and predicting no change gives 0.44. That supports a large change's direction, and not its size. The other quantities are unchecked. No measured shift was compared for Lu. No measured shift was compared for Pa.", "limits": "There is no silicon channel, gate metal or fixed charge, and the layer was put at the interface by hand. The potentials have no explicit long-range electrostatics. PET-MAD's energies favour large dipoles more than r²SCAN's do, so it probably exaggerates differences between layers. The slab's free faces can set its gap. The melt's height is fixed by an assumed volume for each oxide, which the added thickness mostly repeats.", "note": "This is one small glass. Its step scatters from glass to glass by 0.6 to 1.2 V, depending on the layer, so only the mean of many is a prediction. A state's shares are as the DFT code divides it among the atoms, and another division would give other shares.", "zero_of_the_shifts": "The blank only adds HfO₂ to HfO₂, which should shift nothing, yet its vacuum step lies 0.26 ± 0.05 V from that of the stack with no layer, for an unknown cause. So the zero of these shifts is unsure by about that much, and those from the blank were mostly more negative than the measured ones.", "threshold_shift_of_all_cells_V": {"mean": 0.011, "standard_error": 0.061, "cells": 128, "mean_from_the_stack_with_no_layer": 0.276}, "r2SCAN": {"vacuum_step_hafnia_less_silica_eV": -0.99, "slab_gap_eV": 2.232, "highest_filled_state_shares": {"Si": 0.0, "O": 0.94, "Hf": 0.05, "Lu": 0.0, "Pa": 0.0}, "lowest_empty_state_shares": {"Si": 0.0, "O": 0.1, "Hf": 0.0, "Lu": 0.0, "Pa": 0.9}, "threshold_shift_V": -0.17, "largest_force_left_eV_per_angstrom": 0.404, "dopants": {"Lu": {"effective_coordination_number": 5.4, "oxygen_bond_angstrom": 2.237, "share_of_its_oxygens_on_Si": 0.36, "share_of_its_oxygens_on_Hf": 0.64}, "Pa": {"effective_coordination_number": 4.84, "oxygen_bond_angstrom": 2.145, "share_of_its_oxygens_on_Si": 0.33, "share_of_its_oxygens_on_Hf": 0.67}}, "Si_O_Si_bridges": 41, "oxygens_on_one_Si": 15, "O_O_bonds": 0}, "structure_from_the_learned_potentials": {"cell_angstrom": [10.5, 10.5, 30.0], "elements": "Si Si O O Si O Si O Si Si O O O O O O Si O O Si O O Si O O O O O Si O O O O Si O O Si Si O O Si O Si Si O O Si Si O O O O O O Si O O O O O O O Si O O Si O Si Si O O Si O O O O O O Hf O Hf O O O Hf O O O O O O O Hf O O Hf O O O Hf O Hf Hf Hf Hf O Hf O Hf Hf O Hf O O O O O Hf O O Hf Hf O O Hf Hf O O O O O O O O O Hf Hf O O O Hf O Hf Hf O O O O O O O Lu O O O Pa Pa O Lu O Pa Pa O O Lu Lu O O", "tags": "010100001110000111011110010011111110011000011100010101100011100111101110222111122111211111221222111121221221211221212112212121111211122211211112111111111111111111111111", "positions_angstrom": [[4.026, 0.804, 6.233], [10.257, 3.896, 11.144], [7.85, 9.579, 5.387], [7.572, 6.85, 9.971], [6.425, 9.243, 6.145], [7.815, 1.216, 8.601], [9.622, 6.257, 6.062], [5.628, 2.714, 8.88], [5.314, 9.165, 10.339], [2.684, 10.176, 11.202], [4.153, 0.111, 15.09], [0.784, 2.546, 5.542], [5.471, 4.987, 5.593], [0.204, 5.222, 5.362], [9.85, 6.064, 7.681], [5.314, 7.889, 9.309], [6.523, 1.587, 9.616], [9.2, 6.271, 16.379], [6.724, 6.075, 7.654], [6.231, 6.525, 9.123], [10.026, 4.415, 9.617], [3.535, 3.793, 10.278], [2.471, 2.643, 10.794], [9.876, 7.841, 5.715], [8.093, 5.905, 5.553], [2.353, 7.792, 14.579], [2.8, 4.302, 5.481], [1.184, 4.244, 7.555], [7.806, 8.173, 10.841], [5.695, 0.151, 9.8], [1.462, 6.183, 9.498], [2.287, 2.028, 9.238], [0.337, 9.874, 14.919], [4.674, 4.003, 9.18], [5.521, 5.251, 9.787], [3.598, 0.368, 7.766], [8.024, 10.09, 8.51], [1.428, 6.399, 11.122], [6.438, 8.791, 11.49], [4.524, 2.376, 6.077], [1.084, 0.961, 5.845], [5.212, 10.276, 5.761], [9.383, 9.387, 5.957], [10.117, 8.223, 12.6], [9.01, 3.533, 12.076], [2.726, 3.353, 12.451], [1.238, 4.073, 5.943], [2.177, 0.593, 8.555], [4.113, 4.438, 7.734], [3.931, 9.18, 11.131], [6.049, 7.687, 5.746], [2.769, 6.254, 11.99], [2.629, 0.649, 5.364], [8.374, 9.378, 9.931], [7.762, 6.381, 17.292], [6.734, 9.429, 7.747], [9.28, 9.691, 7.562], [1.032, 0.646, 7.433], [6.966, 2.13, 11.036], [0.497, 5.225, 11.815], [6.154, 2.781, 16.702], [10.432, 10.447, 5.264], [4.257, 4.004, 6.176], [7.997, 1.382, 14.294], [0.835, 2.702, 11.091], [0.748, 0.024, 13.493], [1.91, 10.038, 9.78], [0.467, 5.274, 8.575], [3.937, 7.575, 14.886], [8.657, 7.657, 12.106], [7.646, 8.478, 14.577], [6.55, 6.152, 6.06], [5.639, 9.761, 23.924], [8.104, 8.342, 22.582], [3.089, 9.884, 24.038], [4.692, 2.89, 19.467], [6.783, 6.119, 16.005], [0.36, 1.188, 22.065], [3.843, 10.001, 16.926], [0.112, 9.912, 24.081], [9.94, 1.338, 23.728], [4.676, 5.064, 17.393], [0.374, 8.135, 21.978], [9.564, 10.151, 19.574], [9.708, 4.675, 23.595], [1.804, 3.334, 16.645], [1.892, 9.882, 16.865], [6.61, 10.498, 16.364], [1.647, 6.122, 16.504], [0.318, 4.854, 21.892], [3.2, 6.542, 23.965], [8.129, 4.49, 22.411], [5.571, 1.532, 18.38], [0.704, 3.001, 23.874], [8.573, 6.367, 24.056], [6.86, 9.946, 22.355], [9.896, 8.507, 17.734], [7.168, 9.73, 20.254], [5.513, 4.938, 21.932], [7.374, 2.7, 12.901], [5.668, 1.285, 22.119], [6.006, 8.177, 19.773], [4.344, 8.224, 23.476], [2.034, 2.997, 22.349], [7.931, 1.798, 16.309], [2.856, 8.251, 22.062], [1.745, 9.947, 22.431], [2.886, 4.887, 19.205], [4.396, 1.038, 23.728], [8.185, 9.84, 18.154], [9.795, 6.794, 20.044], [9.766, 8.017, 23.633], [0.513, 6.427, 23.937], [5.495, 8.358, 21.764], [2.934, 4.789, 22.121], [4.457, 7.008, 19.355], [5.921, 1.728, 24.736], [2.604, 2.966, 18.538], [1.734, 2.703, 20.369], [8.791, 2.947, 24.437], [7.07, 6.316, 22.538], [3.158, 6.385, 17.933], [8.179, 0.857, 23.007], [1.026, 1.586, 18.28], [4.463, 4.925, 23.63], [0.219, 4.54, 16.528], [3.943, 3.474, 14.737], [1.814, 7.768, 18.574], [0.508, 4.693, 14.489], [3.62, 3.002, 23.799], [1.44, 10.047, 20.408], [6.956, 6.488, 20.5], [4.973, 8.368, 13.974], [5.692, 6.754, 23.912], [2.874, 1.133, 22.207], [1.827, 6.451, 22.367], [0.18, 1.298, 19.994], [5.13, 9.958, 18.581], [6.152, 4.28, 24.416], [4.217, 5.978, 14.708], [5.444, 4.457, 15.671], [4.05, 7.93, 16.512], [0.33, 8.498, 19.626], [6.981, 2.795, 23.497], [9.277, 2.783, 20.232], [3.713, 1.467, 17.519], [6.932, 4.313, 14.047], [1.253, 1.469, 14.01], [9.261, 0.342, 16.773], [0.688, 7.804, 11.459], [10.203, 7.428, 14.012], [3.559, 1.675, 13.688], [7.723, 5.149, 18.345], [7.56, 1.325, 18.393], [3.191, 1.226, 11.423], [0.758, 8.122, 16.106], [9.289, 4.822, 20.018], [9.551, 2.937, 16.226], [5.152, 4.968, 19.785], [10.014, 9.863, 12.612], [2.372, 4.95, 13.736], [6.362, 10.003, 14.244], [5.668, 1.344, 13.256], [7.34, 7.831, 18.035], [8.186, 6.437, 14.355], [0.672, 1.263, 16.233], [0.184, 4.581, 18.529], [2.013, 9.918, 12.648]]}, "structure_after_r2SCAN": {"cell_angstrom": [10.5, 10.5, 30.0], "elements": "Si Si O O Si O Si O Si Si O O O O O O Si O O Si O O Si O O O O O Si O O O O Si O O Si Si O O Si O Si Si O O Si Si O O O O O O Si O O O O O O O Si O O Si O Si Si O O Si O O O O O O Hf O Hf O O O Hf O O O O O O O Hf O O Hf O O O Hf O Hf Hf Hf Hf O Hf O Hf Hf O Hf O O O O O Hf O O Hf Hf O O Hf Hf O O O O O O O O O Hf Hf O O O Hf O Hf Hf O O O O O O O Lu O O O Pa Pa O Lu O Pa Pa O O Lu Lu O O", "tags": "010100001110000111011110010011111110011000011100010101100011100111101110222111122111211111221222111121221221211221212112212121111211122211211112111111111111111111111111", "positions_angstrom": [[4.026, 0.804, 6.233], [10.393, 3.912, 11.194], [7.85, 9.579, 5.387], [7.642, 6.823, 9.994], [6.425, 9.243, 6.145], [7.815, 1.216, 8.601], [9.622, 6.257, 6.062], [5.628, 2.714, 8.88], [5.404, 9.163, 10.349], [2.784, 10.174, 11.172], [4.37, 0.134, 15.171], [0.784, 2.546, 5.542], [5.471, 4.987, 5.593], [0.204, 5.222, 5.362], [9.85, 6.064, 7.681], [5.401, 7.889, 9.317], [6.565, 1.622, 9.634], [9.439, 6.278, 16.456], [6.724, 6.075, 7.654], [6.292, 6.517, 9.141], [10.1, 4.42, 9.674], [3.546, 3.816, 10.248], [2.549, 2.63, 10.783], [9.876, 7.841, 5.715], [8.093, 5.905, 5.553], [2.605, 7.51, 14.606], [2.8, 4.302, 5.481], [1.184, 4.244, 7.555], [7.877, 8.165, 10.843], [5.77, 0.172, 9.864], [1.466, 6.214, 9.47], [2.302, 2.024, 9.241], [0.744, 9.811, 14.959], [4.704, 4.017, 9.169], [5.564, 5.246, 9.792], [3.598, 0.368, 7.766], [8.024, 10.09, 8.51], [1.535, 6.413, 11.089], [6.512, 8.762, 11.505], [4.524, 2.376, 6.077], [1.084, 0.961, 5.845], [5.212, 10.276, 5.761], [9.383, 9.387, 5.957], [10.225, 8.249, 12.624], [9.158, 3.563, 12.142], [2.88, 3.349, 12.457], [1.238, 4.073, 5.943], [2.177, 0.593, 8.555], [4.113, 4.438, 7.734], [3.996, 9.151, 11.084], [6.049, 7.687, 5.746], [2.947, 6.278, 11.854], [2.629, 0.649, 5.364], [8.406, 9.382, 9.925], [8.061, 6.372, 17.442], [6.734, 9.429, 7.747], [9.28, 9.691, 7.562], [1.032, 0.646, 7.433], [7.055, 2.227, 11.02], [0.692, 5.214, 11.849], [6.621, 2.81, 16.742], [10.432, 10.447, 5.264], [4.257, 4.004, 6.176], [8.198, 1.395, 14.292], [0.937, 2.691, 11.148], [0.968, 0.023, 13.526], [1.938, 10.04, 9.792], [0.467, 5.274, 8.575], [4.217, 7.541, 14.946], [8.78, 7.719, 12.091], [7.728, 8.425, 14.64], [6.55, 6.152, 6.06], [6.28, 9.859, 24.02], [8.746, 8.44, 22.678], [3.731, 9.983, 24.134], [5.287, 2.961, 19.462], [6.979, 6.021, 16.249], [1.018, 1.315, 22.178], [4.156, 9.991, 17.05], [0.754, 10.011, 24.177], [10.582, 1.436, 23.824], [4.532, 4.643, 17.332], [1.002, 8.237, 22.074], [10.214, 10.266, 19.671], [10.349, 4.774, 23.691], [2.207, 3.386, 16.65], [2.221, 9.722, 16.99], [6.848, 10.602, 16.359], [1.848, 6.315, 16.907], [0.943, 4.92, 21.995], [3.842, 6.64, 24.061], [8.77, 4.588, 22.507], [6.047, 1.502, 18.405], [1.346, 3.099, 23.97], [9.215, 6.466, 24.152], [7.502, 10.044, 22.451], [10.476, 8.446, 17.939], [7.786, 9.752, 20.271], [6.175, 4.979, 22.017], [7.518, 2.714, 12.914], [6.31, 1.384, 22.215], [6.454, 8.305, 19.849], [4.985, 8.323, 23.572], [2.675, 3.095, 22.445], [8.337, 1.732, 16.306], [3.498, 8.35, 22.158], [2.387, 10.046, 22.527], [3.218, 4.99, 19.448], [5.037, 1.136, 23.824], [8.818, 9.837, 18.376], [10.392, 6.804, 20.236], [10.407, 8.115, 23.729], [1.155, 6.526, 24.033], [6.06, 8.516, 21.833], [3.576, 4.888, 22.217], [5.304, 6.814, 19.114], [6.563, 1.827, 24.832], [3.225, 3.146, 18.527], [2.43, 2.754, 20.424], [9.433, 3.046, 24.533], [7.711, 6.415, 22.634], [3.542, 6.388, 18.165], [8.821, 0.956, 23.103], [1.622, 1.684, 18.324], [5.105, 5.024, 23.726], [0.634, 4.504, 16.554], [4.255, 3.486, 14.614], [2.611, 7.774, 19.264], [1.014, 5.024, 14.616], [4.261, 3.1, 23.895], [2.045, 10.164, 20.53], [7.558, 6.652, 20.649], [5.102, 8.438, 13.976], [6.334, 6.852, 24.008], [3.515, 1.232, 22.303], [2.469, 6.55, 22.463], [0.88, 1.402, 20.093], [5.498, 9.91, 18.713], [6.793, 4.379, 24.512], [4.623, 5.975, 14.703], [5.69, 4.365, 15.729], [4.356, 7.921, 16.546], [0.938, 8.534, 19.828], [7.622, 2.893, 23.593], [9.911, 2.843, 20.405], [4.191, 1.468, 17.575], [7.155, 4.349, 14.052], [1.48, 1.458, 14.056], [9.677, 0.267, 16.773], [0.808, 7.809, 11.5], [10.297, 7.48, 14.047], [3.766, 1.665, 13.662], [7.989, 5.179, 18.557], [8.034, 1.281, 18.407], [3.3, 1.223, 11.395], [0.966, 8.02, 16.061], [9.845, 4.865, 20.183], [9.975, 2.892, 16.222], [6.023, 4.975, 19.861], [10.185, 9.898, 12.694], [2.79, 5.04, 13.626], [6.509, 10.033, 14.336], [5.851, 1.318, 13.234], [7.821, 7.89, 18.102], [8.308, 6.421, 14.491], [1.094, 1.212, 16.349], [0.472, 4.596, 18.535], [2.188, 9.901, 12.649]]}, "run_times": ["melt and quench of 2 cells with the learned potential PET-MAD, 64 runs (168 atoms): 2,762 to 5,632 s each on 4 vCPUs (AMD EPYC, Intel Xeon).", "r²SCAN relaxation, 128 runs (168 atoms): 359 to 2,607 s each on 16 vCPUs (AMD EPYC, Intel Xeon).", "HSE06 single point, 4 runs (168 atoms): 468 to 1,078 s each on 16 vCPUs (AMD EPYC, Intel Xeon)."]}